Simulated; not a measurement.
{"material": "TeO₂ on GaS", "family": "stacked monolayers of unlike semiconductors", "design": {"first": "GaS", "second": "TeO2"}, "what": "The band offsets of one monolayer on another. The barrier for an electron is the second sheet's conduction edge less the first's, and for a hole the first's valence edge less the second's. Where a sheet's two faces are of different elements, the one named last faces the other sheet. A polar sheet's free structure may be given either way up. No sheet's stability was tested. Structures are Cartesian, in Å.", "method": "Each free sheet is relaxed in r²SCAN+rVV10 within its structure type, after a rough relaxation in PBEsol. Its band edges against the vacuum are HSE06's, with r²SCAN's shift by spin–orbit coupling. A slightly strained common cell, relaxed in r²SCAN+rVV10, adds the dipole that joining makes. It stands for a twisted or incommensurate stack, on which the spacing and binding depend. The sheets' mixing of states and screening of each other are left out, as are excitons, and an alloy is one ordered cell. All is in VASP, without spin polarisation.", "check_against_measurements": {"summary": "No barrier for electrons was scored against a measurement in this family. Five between dichalcogenides of Mo, W or Pt were missed by 0.07 eV on average (Baranowski 2017, Li 2021, Catanzaro 2023, Zhao 2024, Zhang 2025). The one that was found for another sheet, from MoS₂ into BN, is converted from two measurements for holes that disagree (Xing 2020, Huberich 2026), and the calculation is 1.3 eV under their mean. The barrier for holes failed its check, mostly through doubtful measurements that it missed by up to 2.8 eV, as from WSe₂ into SnS₂ (Zribi 2019). It was 0.4 to 0.5 eV too small into BN from three dichalcogenides (Ulstrup 2019, Sushko 2020, Magorrian 2022), and 0.4 too large from MoSe₂ into PbI₂ (Xiao 2020). From WS₂ into GaS it is 0.97 eV, against 0.58 for stoichiometric GaS and 0.92 for a sulphur-poor film (Lu 2021). The least change below is a guess from those misses. No binding energy was checked.", "properties": {"barrier for electrons": {"bar": "unchecked", "least_change_taken_as_resolved": "0.6 eV"}}, "failed": {"barrier for holes": "an error in a change of 1.12 eV, against a bar of 0.35 and 1.07 for predicting no change, mostly through three doubtful measurements among nine"}}, "caution": "Some of these results are doubtful; see the notes after them.", "first": {"name": "GaS", "formula": "GaS", "structure_type": "like GaSe, with pairs of bonded cations", "edges_against_the_facing_vacuum_eV": {"r2SCAN": {"valence": -6.477, "conduction": -3.628}, "HSE06": {"valence": -6.811, "conduction": -3.51}, "HSE06_with_spin_orbit_shift": {"valence": -6.807, "conduction": -3.509}}, "edges_in_this_cell's_zone": ["0.34 Å⁻¹ from Γ", "M"], "gap_eV": 3.297, "least_direct_gap_eV": 3.82, "vacuum_rise_from_far_to_facing_side_eV": 0.0, "before_relaxing": {"symbols": ["S", "Ga", "Ga", "S"], "cell": [[3.4958, 0.0, 0.0], [-1.7479, 3.027452, 0.0], [0.0, 0.0, 18.517846]], "positions": [[0.0, 2.018301, 7.0], [0.0, 0.0, 8.038923], [0.0, 0.0, 10.478923], [0.0, 2.018301, 11.517846]]}, "relaxed": {"symbols": ["S", "Ga", "Ga", "S"], "cell": [[3.574396, 0.0, 0.0], [-1.787198, 3.095518, 0.0], [0.0, 0.0, 18.595889]], "positions": [[-0.0, 2.063679, 7.0], [-0.0, 0.0, 8.078039], [-0.0, 0.0, 10.51785], [-0.0, 2.063679, 11.595889]]}}, "second": {"name": "TeO2", "formula": "TeO2", "structure_type": "as in tellurite", "edges_against_the_facing_vacuum_eV": {"r2SCAN": {"valence": -6.157, "conduction": -3.107}, "HSE06": {"valence": -6.6, "conduction": -2.851}, "HSE06_with_spin_orbit_shift": {"valence": -6.601, "conduction": -2.936}}, "edges_in_this_cell's_zone": ["Γ", "Γ"], "gap_eV": 3.665, "least_direct_gap_eV": 3.665, "vacuum_rise_from_far_to_facing_side_eV": -0.0, "before_relaxing": {"symbols": ["Te", "Te", "O", "O", "O", "O", "O", "O", "Te", "Te", "O", "O"], "cell": [[5.464, 0.0, 0.0], [0.0, 5.607, 0.0], [0.0, 0.0, 18.18818]], "positions": [[5.324668, 4.923507, 10.516627], [0.139332, 0.683493, 7.671553], [4.715432, 4.608954, 8.769145], [4.250992, 3.285702, 11.18818], [0.748568, 0.998046, 9.419035], [3.945008, 0.482202, 11.18818], [1.518992, 5.124798, 7.0], [1.213008, 2.321298, 7.0], [2.871332, 2.120007, 10.516627], [2.592668, 3.486993, 7.671553], [1.983432, 3.801546, 9.419035], [3.480568, 1.805454, 8.769145]]}, "relaxed": {"symbols": ["Te", "Te", "O", "O", "O", "O", "O", "O", "Te", "Te", "O", "O"], "cell": [[5.192909, 0.0, 0.0], [0.0, 5.571095, 0.0], [0.0, 0.0, 17.974703]], "positions": [[5.083525, 4.874988, 10.424034], [0.109384, 0.696107, 7.550669], [4.474066, 4.613458, 8.643875], [4.180796, 3.175455, 10.974703], [0.718843, 0.957636, 9.330829], [3.608567, 0.389907, 10.974703], [1.584341, 5.181187, 7.0], [1.012113, 2.39564, 7.0], [2.705839, 2.08944, 10.424034], [2.48707, 3.481654, 7.550669], [1.877612, 3.743184, 9.330829], [3.315297, 1.827911, 8.643875]]}}, "alignment": "type II, with electrons in GaS and holes in TeO₂, 3.08 eV apart", "barriers_from_first_into_second_eV": {"electron": 0.588, "hole": -0.22}, "stack": {"principal_strains": [[0.0029, -0.0125], [0.013, -0.0028]], "spacing_A": 3.134, "rigid_binding_meV_per_A2": 13.82, "rise_of_second_sheet_by_the_dipole_eV": 0.014, "before_relaxing": {"symbols": ["S", "Ga", "Ga", "S", "S", "Ga", "Ga", "S", "S", "Ga", "Ga", "S", "S", "Ga", "Ga", "S", "S", "Ga", "Ga", "S", "S", "Ga", "Ga", "S", "S", "Ga", "Ga", "S", "S", "Ga", "Ga", "S", "S", "Ga", "Ga", "S", "S", "Ga", "Ga", "S", "S", "Ga", "Ga", "S", "S", "Ga", "Ga", "S", "S", "Ga", "Ga", "S", "S", "Ga", "Ga", "S", "S", "Ga", "Ga", "S", "S", "Ga", "Ga", "S", "Te", "Te", "O", "O", "O", "O", "O", "O", "Te", "Te", "O", "O", "Te", "Te", "O", "O", "O", "O", "O", "O", "Te", "Te", "O", "O", "Te", "Te", "O", "O", "O", "O", "O", "O", "Te", "Te", "O", "O", "Te", "Te", "O", "O", "O", "O", "O", "O", "Te", "Te", "O", "O", "Te", "Te", "O", "O", "O", "O", "O", "O", "Te", "Te", "O", "O", "Te", "Te", "O", "O", "O", "O", "O", "O", "Te", "Te", "O", "O"], "cell": [[12.337552, 0.0, 0.0], [6.385252, 14.210977, 0.0], [0.0, 0.0, 25.621592]], "positions": [[14.556168, 10.658232, 7.0], [15.611357, 12.434604, 8.078039], [15.611357, 12.434604, 10.51785], [14.556168, 10.658232, 11.595889], [14.502049, 7.105488, 7.0], [15.557238, 8.88186, 8.078039], [15.557238, 8.88186, 10.51785], [14.502049, 7.105488, 11.595889], [11.44472, 8.88186, 7.0], [12.499909, 10.658232, 8.078039], [12.499909, 10.658232, 10.51785], [11.44472, 8.88186, 11.595889], [11.390601, 5.329116, 7.0], [12.44579, 7.105488, 8.078039], [12.44579, 7.105488, 10.51785], [11.390601, 5.329116, 11.595889], [11.336482, 1.776372, 7.0], [12.391671, 3.552744, 8.078039], [12.391671, 3.552744, 10.51785], [11.336482, 1.776372, 11.595889], [8.387392, 10.658232, 7.0], [9.442581, 12.434604, 8.078039], [9.442581, 12.434604, 10.51785], [8.387392, 10.658232, 11.595889], [8.333273, 7.105488, 7.0], [9.388462, 8.88186, 8.078039], [9.388462, 8.88186, 10.51785], [8.333273, 7.105488, 11.595889], [8.279154, 3.552744, 7.0], [9.334343, 5.329116, 8.078039], [9.334343, 5.329116, 10.51785], [8.279154, 3.552744, 11.595889], [8.225035, -0.0, 7.0], [9.280224, 1.776372, 8.078039], [9.280224, 1.776372, 10.51785], [8.225035, -0.0, 11.595889], [5.275944, 8.88186, 7.0], [6.331133, 10.658232, 8.078039], [6.331133, 10.658232, 10.51785], [5.275944, 8.88186, 11.595889], [5.221825, 5.329116, 7.0], [6.277014, 7.105488, 8.078039], [6.277014, 7.105488, 10.51785], [5.221825, 5.329116, 11.595889], [5.167706, 1.776372, 7.0], [6.222895, 3.552744, 8.078039], [6.222895, 3.552744, 10.51785], [5.167706, 1.776372, 11.595889], [11.498839, 12.434604, 7.0], [6.168776, -0.0, 8.078039], [6.168776, -0.0, 10.51785], [11.498839, 12.434604, 11.595889], [2.110378, 3.552744, 7.0], [3.165567, 5.329116, 8.078039], [3.165567, 5.329116, 10.51785], [2.110378, 3.552744, 11.595889], [2.056259, -0.0, 7.0], [3.111448, 1.776372, 8.078039], [3.111448, 1.776372, 10.51785], [2.056259, -0.0, 11.595889], [17.667616, 12.434604, 7.0], [0.0, 0.0, 8.078039], [0.0, 0.0, 10.51785], [17.667616, 12.434604, 11.595889], [14.182988, 5.302716, 15.197558], [12.392801, 11.616757, 18.070923], [14.193158, 5.969854, 16.977717], [12.995777, 6.848728, 14.646889], [12.38263, 10.94962, 16.290763], [10.678032, 8.554966, 14.646889], [15.897757, 8.364508, 18.621592], [13.580012, 10.070744, 18.621592], [12.605246, 8.655899, 15.197558], [13.970542, 8.263574, 18.070923], [14.45997, 8.708338, 16.290763], [12.115819, 8.211135, 16.977717], [6.950004, 2.93422, 15.197558], [5.159816, 9.248261, 18.070923], [6.960173, 3.601357, 16.977717], [5.762792, 4.480232, 14.646889], [5.149646, 8.581123, 16.290763], [3.445048, 6.18647, 14.646889], [8.664772, 5.996012, 18.621592], [6.347028, 7.702248, 18.621592], [5.372261, 6.287402, 15.197558], [6.737557, 5.895078, 18.070923], [7.226985, 6.339841, 16.290763], [4.882835, 5.842639, 16.977717], [12.054571, 0.565724, 15.197558], [10.264384, 6.879765, 18.070923], [12.064741, 1.232861, 16.977717], [10.86736, 2.111736, 14.646889], [10.254213, 6.212627, 16.290763], [8.549615, 3.817974, 14.646889], [13.769339, 3.627516, 18.621592], [11.451595, 5.333752, 18.621592], [10.476829, 3.918906, 15.197558], [11.842125, 3.526582, 18.070923], [12.331553, 3.971345, 16.290763], [9.987402, 3.474143, 16.977717], [11.206838, 12.408204, 15.197558], [3.031399, 4.511269, 18.070923], [11.217008, 13.075342, 16.977717], [10.019627, 13.954217, 14.646889], [3.021228, 3.844131, 16.290763], [1.31663, 1.449478, 14.646889], [6.536354, 1.259019, 18.621592], [4.21861, 2.965256, 18.621592], [3.243844, 1.55041, 15.197558], [4.60914, 1.158086, 18.070923], [5.098568, 1.602849, 16.290763], [2.754417, 1.105647, 16.977717], [16.311406, 10.039708, 15.197558], [8.135966, 2.142773, 18.070923], [16.321576, 10.706846, 16.977717], [15.124195, 11.585721, 14.646889], [8.125796, 1.475635, 16.290763], [12.80645, 13.291958, 14.646889], [18.026174, 13.1015, 18.621592], [9.323177, 0.59676, 18.621592], [14.733664, 13.392891, 15.197558], [16.09896, 13.000567, 18.070923], [16.588387, 13.44533, 16.290763], [14.244237, 12.948127, 16.977717], [9.078421, 7.671212, 15.197558], [7.288234, 13.985253, 18.070923], [9.088591, 8.33835, 16.977717], [7.89121, 9.217224, 14.646889], [7.278063, 13.318116, 16.290763], [5.573465, 10.923462, 14.646889], [10.793189, 10.733004, 18.621592], [8.475445, 12.43924, 18.621592], [7.500679, 11.024395, 15.197558], [8.865975, 10.632071, 18.070923], [9.355403, 11.076834, 16.290763], [7.011252, 10.579631, 16.977717]]}, "relaxed": {"symbols": ["S", "Ga", "Ga", "S", "S", "Ga", "Ga", "S", "S", "Ga", "Ga", "S", "S", "Ga", "Ga", "S", "S", "Ga", "Ga", "S", "S", "Ga", "Ga", "S", "S", "Ga", "Ga", "S", "S", "Ga", "Ga", "S", "S", "Ga", "Ga", "S", "S", "Ga", "Ga", "S", "S", "Ga", "Ga", "S", "S", "Ga", "Ga", "S", "S", "Ga", "Ga", "S", "S", "Ga", "Ga", "S", "S", "Ga", "Ga", "S", "S", "Ga", "Ga", "S", "Te", "Te", "O", "O", "O", "O", "O", "O", "Te", "Te", "O", "O", "Te", "Te", "O", "O", "O", "O", "O", "O", "Te", "Te", "O", "O", "Te", "Te", "O", "O", "O", "O", "O", "O", "Te", "Te", "O", "O", "Te", "Te", "O", "O", "O", "O", "O", "O", "Te", "Te", "O", "O", "Te", "Te", "O", "O", "O", "O", "O", "O", "Te", "Te", "O", "O", "Te", "Te", "O", "O", "O", "O", "O", "O", "Te", "Te", "O", "O"], "cell": [[12.337552, 0.0, 0.0], [6.385252, 14.210977, 0.0], [0.0, 0.0, 25.70287]], "positions": [[14.556047, 10.661684, 7.001266], [15.610942, 12.427469, 8.091637], [15.615541, 12.425315, 10.534254], [14.552934, 10.654762, 11.609995], [14.499478, 7.10849, 7.002458], [15.558823, 8.874899, 8.086282], [15.558102, 8.87563, 10.521293], [14.504593, 7.116145, 11.614842], [11.443023, 8.886285, 7.006177], [12.50106, 10.656113, 8.084257], [12.506535, 10.655453, 10.514921], [11.454276, 8.892253, 11.600915], [11.389299, 5.332679, 7.0], [12.444876, 7.096873, 8.090537], [12.455134, 7.102535, 10.52931], [11.389056, 5.336239, 11.621113], [11.336944, 1.782245, 7.002912], [12.393396, 3.549813, 8.089932], [12.396634, 3.551705, 10.530219], [11.342822, 1.776567, 11.593872], [8.384313, 10.661333, 7.005904], [9.443102, 12.429565, 8.087167], [9.44123, 12.436565, 10.521885], [8.392651, 10.671438, 11.615062], [8.333027, 7.11002, 7.002887], [9.387766, 8.876085, 8.092367], [9.391838, 8.879777, 10.534793], [8.330793, 7.10741, 11.61445], [8.276798, 3.556652, 7.006263], [9.336142, 5.324293, 8.088253], [9.337598, 5.324335, 10.525636], [8.275144, 3.552453, 11.59165], [8.221279, 0.001346, 7.003592], [9.280516, 1.767025, 8.086082], [9.287166, 1.771554, 10.518089], [8.228504, 0.00843, 11.613207], [5.276006, 8.887996, 7.00028], [6.329412, 10.652201, 8.094882], [6.327585, 10.65727, 10.541356], [5.271117, 8.886721, 11.624429], [5.220312, 5.336065, 7.004929], [6.278541, 7.104131, 8.087246], [6.272794, 7.107217, 10.523723], [5.220136, 5.342905, 11.602223], [5.165843, 1.779013, 7.002711], [6.218826, 3.546451, 8.088266], [6.217712, 3.550387, 10.523566], [5.165044, 1.785838, 11.626893], [11.497679, 12.44214, 7.000746], [12.553307, 14.206081, 8.093886], [12.551921, 14.209088, 10.539176], [11.495657, 12.434601, 11.606511], [2.109571, 3.555291, 7.002633], [3.16355, 5.322747, 8.089719], [3.165125, 5.331147, 10.52763], [2.114587, 3.563099, 11.624041], [2.056832, 0.004782, 7.000835], [3.111317, 1.770439, 8.091582], [3.107392, 1.768373, 10.536104], [2.050739, -0.000308, 11.616865], [17.665781, 12.43622, 7.002391], [6.386468, 14.2035, 8.08365], [6.392097, 14.204898, 10.513692], [17.668517, 12.450821, 11.620869], [14.173657, 5.308937, 15.288414], [12.399706, 11.608813, 18.141717], [14.212938, 5.966233, 17.068653], [12.989363, 6.847271, 14.746284], [12.366366, 10.951182, 16.360684], [10.67475, 8.551263, 14.74987], [15.892692, 8.367811, 18.698905], [13.578141, 10.072243, 18.690072], [12.604772, 8.645151, 15.276771], [13.967509, 8.277581, 18.155568], [14.456797, 8.714517, 16.372218], [12.117715, 8.20592, 17.059434], [6.9466, 2.935609, 15.297932], [5.166057, 9.240235, 18.138047], [6.976514, 3.592008, 17.079939], [5.767763, 4.468946, 14.756491], [5.129289, 8.580733, 16.356743], [3.451378, 6.177493, 14.72978], [8.658526, 5.998346, 18.702046], [6.344039, 7.703288, 18.688734], [5.378027, 6.270642, 15.274488], [6.733689, 5.908257, 18.158675], [7.224154, 6.345302, 16.37638], [4.884027, 5.836836, 17.056025], [12.045296, 0.572923, 15.29156], [10.271631, 6.871188, 18.147437], [12.085577, 1.226862, 17.073591], [10.85453, 2.108756, 14.775493], [10.237818, 6.212189, 16.367762], [8.556264, 3.828912, 14.770215], [13.767553, 3.631625, 18.701181], [11.450904, 5.334867, 18.694159], [10.481428, 3.91204, 15.291873], [11.83969, 3.539069, 18.162979], [12.330667, 3.977829, 16.380434], [9.992791, 3.471703, 17.074964], [11.20155, 12.413778, 15.287742], [3.038703, 4.503757, 18.139394], [11.238837, 13.071857, 17.068604], [10.024694, 13.954065, 14.740096], [3.000775, 3.846134, 16.357425], [1.316097, 1.453846, 14.733514], [6.52994, 1.261177, 18.700408], [4.216174, 2.966801, 18.687334], [3.246612, 1.539788, 15.271722], [4.606526, 1.172306, 18.153295], [5.09754, 1.61174, 16.369859], [2.757521, 1.09957, 17.053149], [16.3035, 10.043751, 15.286998], [8.142276, 2.136393, 18.148612], [16.340911, 10.699308, 17.068583], [15.134798, 11.592799, 14.750245], [8.10828, 1.478604, 16.367423], [12.814001, 13.287178, 14.730829], [18.02307, 13.104934, 18.70287], [9.321306, 0.597855, 18.692007], [14.73971, 13.38597, 15.28326], [16.097736, 13.014177, 18.159923], [16.590372, 13.45221, 16.379503], [14.246414, 12.941384, 17.063186], [9.065647, 7.673166, 15.299772], [7.295411, 13.978076, 18.141245], [9.106177, 8.331964, 17.080208], [7.890329, 9.210871, 14.746654], [7.258985, 13.321562, 16.359417], [5.579316, 10.913669, 14.731829], [10.787831, 10.736136, 18.699682], [8.473019, 12.440752, 18.688446], [7.505019, 11.010006, 15.275957], [8.862251, 10.645148, 18.157884], [9.352587, 11.081201, 16.375566], [7.011886, 10.571348, 17.057389]]}}, "notes_on_the_results": {"warnings": ["One barrier is too near zero for this method to settle the type of alignment."]}, "run_times": ["r²SCAN+rVV10 relaxation of a free sheet in VASP, on 9×9 k-points (4 atoms): 364 s on 16 vCPUs (AMD EPYC).", "r²SCAN and HSE06 bands of a free sheet in VASP, on 18×18 k-points (4 atoms): 616 s on 16 vCPUs (AMD EPYC).", "r²SCAN bands of a free sheet with spin–orbit coupling in VASP, on 36×36 k-points (4 atoms): 1,015 s on 16 vCPUs (AMD EPYC).", "r²SCAN+rVV10 relaxation of a free sheet in VASP, on 6×6 k-points (12 atoms): 1,991 s on 16 vCPUs (AMD EPYC).", "r²SCAN and HSE06 bands of a free sheet in VASP, on 10×8 k-points (12 atoms): 600 s on 60 vCPUs (AMD EPYC).", "r²SCAN bands of a free sheet with spin–orbit coupling in VASP, on 10×8 k-points (12 atoms): 339 s on 60 vCPUs (AMD EPYC).", "r²SCAN+rVV10 search for the stack's spacing in VASP, on 2×2 k-points (136 atoms): 4,165 s on 60 vCPUs (Intel Xeon).", "r²SCAN+rVV10 relaxation of the stack in VASP, on 2×2 k-points, 2 runs (136 atoms): 2,147 to 3,905 s each on 60 vCPUs (AMD EPYC).", "r²SCAN+rVV10 energy and dipole of the stack in VASP, on 2×2 k-points (136 atoms): 3,379 s on 60 vCPUs (Intel Xeon).", "r²SCAN+rVV10 energy and dipole of the stack's lower sheet in VASP, on 2×2 k-points (64 atoms): 664 s on 60 vCPUs (AMD EPYC).", "r²SCAN+rVV10 energy and dipole of the stack's upper sheet in VASP, on 2×2 k-points (72 atoms): 699 s on 60 vCPUs (Intel Xeon)."]}